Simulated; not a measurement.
{"formula": "KMnAsCl6", "space_group": "P312", "property": "effective masses", "method": {"name": "r²SCAN+U+rVV10 without spin–orbit coupling or phonons, as the bare bands' conductivity masses, averaged over each edge's carriers at 300 K", "program": "The DFT code and BoltzTraP2 26.3.1"}, "notes": ["A carrier's mass is the harmonic mean over directions.", "The distance to the next band is the least at one k-point, among the states within 0.1 eV of the edge.", "The masses are averaged over magnetic domains.", "The moments are held in their order, which a real crystal may have lost at 300 K. Another order, even of nearly the same energy, can halve or double a heavy mass.", "These masses can depend strongly on the U, and with the same U two codes differed by a quarter in one of our tests. Real carriers in such a crystal may hop as small polarons, which are left out.", "The remaining notes are on the crystal's structure and ground state.", "In our tests on five chlorides and bromides, the gap in r²SCAN with a U was up to 1.5 eV too narrow.", "r²SCAN+U+rVV10 can choose the wrong magnetic order, or give one to a crystal that really has none."], "caution": "Some of these results are doubtful; see the notes after them.", "structure": {"cell": {"a": 6.531, "c": 6.679}, "sites": [["K", "1a", 0, 0, 0], ["Mn", "1d", "1/3", "2/3", 0.5], ["As", "1f", "2/3", "1/3", 0.5], ["Cl", "6l", 0.3725, 0.0036, 0.7159]], "relaxed_in": "r²SCAN+U+rVV10 (U = 1.7 eV on Mn)", "starting_structure": "a calculated one from the Alexandria database"}, "values": {"electron_mass_mₑ": 1.6, "electron_masses_by_direction_mₑ": {"in the ab plane": 1.9, "along c": 1.3}, "electron_density_of_states_mass_mₑ": 2.5, "effective_density_of_conduction_states_at_300_K_per_cm3": 1e+20, "distance_to_the_next_conduction_band_of_its_spin_eV": 0.03, "hole_mass_mₑ": 26, "hole_masses_by_direction_mₑ": {"in the ab plane": 22, "along c": 41}, "hole_density_of_states_mass_mₑ": 19, "effective_density_of_valence_states_at_300_K_per_cm3": 2e+21, "distance_to_the_next_valence_band_of_its_spin_eV": 0.0}, "ground_state": {"method": "r²SCAN+U+rVV10", "program": "dft", "energy_above_hull_meV_per_atom": 57, "magnetic_order": "antiferromagnetic", "kind_of_order_is_decided_in_this_method": false}, "notes_on_the_results": {"notes": ["The magnetic cell is twice as large as the crystal's primitive cell. That folds the bands, so the next band can be the same one, brought from another wavevector.", "The remaining notes are on the crystal's structure and ground state.", "The magnetic order is undecided, since the lowest states are too close to rank with confidence.", "The gap depends on the order: in r²SCAN+U+rVV10 and on the same k-points, another state, with a net moment of 5.0 μB per formula unit, has a gap that is 0.05 eV narrower."], "on_the_method": {"known_error": "We have no test on magnets or on bands as narrow as its holes', whose masses depend strongly on the functional and the U, and whose real carriers often hop as small polarons."}}, "run_times": {"this_property": ["r²SCAN+U+rVV10 single point with band energies, 6 runs (18 atoms, 96 k-points, spin-polarised): from 36 s (bands at 1 k-point) to 9.2 min (bands at 320 k-points) on 16 vCPUs, summing to 19 min.", "BoltzTraP2, band interpolation and Boltzmann transport (18 atoms, 20 bands, 543 irreducible k-points): 6 s on 4 vCPUs (AMD EPYC).", "Together these used 5.0 vCPU-hours."]}}